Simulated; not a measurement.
{"formula": "Pd8Al2Se", "space_group": "P4/mmm", "property": "electric field gradients and quadrupole couplings", "method": {"name": "r²SCAN", "program": "dft", "known_error": "In our tests on 74 crystals, 83 quadrupole couplings of various elements lay typically 10% from the measured ones, and within 25% four times in five, though small ones can be far off."}, "notes": ["The gradients are for atoms at rest. Vzz is the tensor's principal value of largest size. A coupling is the size of eQVzz/h, for the isotope's tabulated quadrupole moment Q (Stone, IAEA, INDC(NDS)-0833, 2021). A site's number counts its element's sites in the structure's order."], "caution": "Some of these results are doubtful; see the notes after them.", "structure": {"cell": {"a": 3.938, "c": 10.803}, "sites": [["Pd", "2e", 0, 0.5, 0.5], ["Pd", "2g", 0, 0, 0.3253], ["Pd", "4i", 0, 0.5, 0.1515], ["Al", "2h", 0.5, 0.5, 0.3281], ["Se", "1a", 0, 0, 0]], "relaxed_in": "r²SCAN", "starting_structure": "a guess, made by putting other elements into another crystal's structure, and relaxing or resizing it with learned potentials"}, "values": {"sites": {"Pd1": {"Vzz_1e21_V_per_m2": null}, "Pd2": {"Vzz_1e21_V_per_m2": null}, "Pd3": {"Vzz_1e21_V_per_m2": null}, "Al": {"Vzz_1e21_V_per_m2": -0.21, "asymmetry": 0.0, "Vzz_axis": "along c", "isotope": "27Al", "quadrupole_coupling_size_MHz": 0.728, "highest_NQR_line_MHz": 0.218}, "Se": {"Vzz_1e21_V_per_m2": null}}}, "ground_state": {"method": "r²SCAN", "program": "dft", "energy_above_hull_meV_per_atom": 11, "magnetic_order": "none"}, "notes_on_the_results": {"notes": ["In 10²¹ V/m², Vzz comes out as −8.25 (asymmetry 0.01) at Pd1, −5.17 (asymmetry 0.00) at Pd2 and +4.09 (asymmetry 0.21) at Pd3. That isn't given as a value, since it's what is left of large parts that cancel, on which our codes have disagreed.", "In 10²¹ V/m², Vzz comes out as −0.12 (asymmetry 0.00) at Se. That isn't given as a value, since it changes much with the k-points.", "At Al, a coarser mesh of k-points changes the gradient by 6%.", "By Löwdin's projections, Al's p orbital along the axis of Vzz holds 0.70 electrons, and the two across it 0.67 each on average. These counts move charge from anions to cations, so they compare only between sites with like neighbours, and to about 0.03 electron. In our tests an imbalance of under 0.2 electron followed the gradient poorly."]}, "run_times": {"this_property": ["r²SCAN single point with electric field gradients, 2 runs (11 atoms): 14 s (486 k-points) and 24 s (1,024 k-points) on 4 vCPUs (AMD EPYC).", "r²SCAN single point (11 atoms, 588 k-points): 30 s on 4 vCPUs (AMD EPYC).", "Together these used 4.5 vCPU-minutes."]}}